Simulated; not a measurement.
{"film": "Mo", "face": "Mo(111)", "precursor": "MoO2I2", "co_reactants": ["H2O"], "about": "A calculated cycle of thermal atomic layer deposition (ALD), in growth on one face of the film itself, so it says nothing of nucleation on another material. Its values are calculated, and use a measurement only where they say so. The precursor and the process may never have been tried, and volatility wasn't calculated. * marks an adsorbed species, (g) a gas and (s) a solid. Formulas show which atoms are joined, and no multiple bonds.", "caveat": "In rev-vdW-DF2's tests of this slab with Cl, CO and an adatom, a finer k-mesh than the energies' moved an energy of adsorption by up to 0.03 eV (1.5%), a wider cell (where the site was the same) by 0.010 eV (0.6%), and more held layers by 0.06 eV (3.7%), where the percentages are of those energies' mean size.", "series": ["Thermal ALD on Mo(111) with H2O, in which the metal's precursor changes", "Thermal ALD on Mo(111) from MoO2I2, in which the co-reactant changes", "Thermal ALD from MoO2I2 and H2O, in which the film or its face changes"], "conditions": "MoO2I2 at 10 Pa for 2 s, then H2O at 100 Pa for 10 s, each followed by 5 s in vacuum.", "method": {"slab": "The slab was cut from the crystal at rev-vdW-DF2's lattice (a = 3.149 Å), and is 9.7 Å thick, with its lowest 50% of atoms held. In rev-vdW-DF2 its surface energy is 8% above that of the lowest face that was tried, (110).", "dft": "Plane-wave PAW DFT in our DFT code. Each adsorbed fragment and each step was calculated alone on a slab about 11 to 14 Å wide. Learned potentials proposed poses and paths, and rev-vdW-DF2 gave the structures and the adsorbates' harmonic vibrations. r²SCAN+rVV10, optB88-vdW and RPBE are single points on those. optB88-vdW is close kin to rev-vdW-DF2, so their agreement shows little. RPBE has no dispersion, and can leave a molecule unbound on those structures, which acts as a false barrier to its landing, so its kinetics means little for bulky precursors.", "network": "The steps were listed by rule: the loss of each ligand, the scissions of small fragments, chosen transfers of H and of ligands, and the ways to volatile products. A step outside that list may be faster. A metal complex or silane that any of our cycles doses is taken only in the pose in which it lands, even where a step makes it on the face. Some have a form that is lower by 0.2 to about 2 eV, so such a step can be far too slow.", "rates": "Harmonic transition-state theory, on the adsorbates' own modes less a saddle's lowest, with those under 50 cm⁻¹ raised to that, and ideal gases with their full entropy. There's no tunnelling, and equivalent paths count once. Diffusion and a molecule's landing in its adsorbed state are assumed to have no barrier. An atom joins or leaves a solid, with no barrier, as a bare adatom. On a flat face a lone one usually lies well above the solid, so the last ligand may leave more easily at a real step or island. A metal atom can also do so with one of the face's O, as at a kink, and in a further run with one halogen. Either can give etching, which may or may not be real. Where DFT's layers of a compound film's own elements, or of Al or Zn, gather into islands, atoms also pass straight between those and the solids, which can speed etching as well as growth, though a step's values are a lone adatom's. Other atoms first have to leave theirs.", "simulation": "Our own mean-field rate equations, with 15 sites a nm² and nothing fitted to measurements, ran from the clean face for up to 100 cycles. Residues can go on building up for thousands, so even a growth that isn't marked as still changing may later fall, or stop. By-products never return, one with a metal, Si or B but no C or H leaves no faster than its vapour pressure in that functional allows (where it isn't also a reactant, and the calculated solids and 100 Pa of O2 can make it up; RPBE's is often many powers of ten above the others', and can give false etching), and the face keeps its structure. In a cycle, residues stay on top and block the face, and a solid that their chemical potentials favour is only noted. The precursor was also run by itself, on the steps that all its cycles on this face share, and once more with its metal's carbides, nitrides, oxides and phosphides free to grow and one atomic layer of the film within reach. Any carbon of its own can also become graphite, with no barrier, in a third such run, and in no other. In those three its own O, and its N except on a nitride, are crowded as its other fragments are. No other solid has a surface of its own, so the model can miss the growth of an oxide that ends a real window. The cycles ended sooner only where they repeated exactly, or were very slow to integrate. Any others are marked as still changing if their deposit varied by over 5% plus 0.005 atoms a nm² in the last 30, unless they swing. A swing's mean can depend on the time steps. Bare foreign adatoms that are under 1e-20 a site name no solid, unless the face also holds islands of them, or bare carbon chains. A gas whose solids weren't calculated is assumed to have another halide's vapour pressure: MoOI4 takes MoOBr4's. In rev-vdW-DF2 at 300 °C, 37 pairs of one metal's like chlorides, bromides and iodides, of which at least one was under 100 Pa, differed by a mean 0.8 powers of ten (6% of the free energy of vaporisation), and Mo's and Rh's fluorides by up to 4.", "crowding": "A fragment's binding weakens as in DFT's layers of it, or of one with the same two or more atoms other than H, and steeply beyond the densest, which a small cell can make too sharp for a large ligand. Any other, and NH3, is raised by the layer's spreading pressure times its van der Waals footprint, and if it's volatile by at most its binding. Any attraction in DFT's layers is left out, unless single atoms gather into islands. A gas with a calculated vapour pressure counts as volatile above 1e-4 Pa, a sharp switch that can itself start or stop the growth. Only this cycle's own layers lend their curves, so another cycle on this face may crowd the same fragment differently. A molecule that may lie on top of the layer takes almost no room, so one that evaporates slowly can pile up past a layer. A metal complex's saddle is raised as its reactants are, and any other by the mean of its two sides. There are no hydrogen bonds between unlike species, so NH3 and H2O are hindered too much. In 5678 of our rev-vdW-DF2 calculations of a fragment or a saddle in a layer of another, made after this rule was chosen, the mean rise was 0.52 eV, and 0.80 eV by this rule, whose mean error was 0.50 eV (77% of the rises' mean size). 40% of those layers were of O, CO, Cl or F, and 75% on pure metals. A full layer can jam, since a step's products need their whole size in it, which can give a false lack of growth. Growth can be very sensitive to those sizes: making one residue 7% smaller cut one cycle's a hundredfold, and giving fragments that differ only in H their own sizes, in place of one, moved some onsets by over 200 K, in several functionals alike. The model also assumes that H crowds only H, that bare metal atoms crowd only each other, that a co-reactant's own O, N, halogen, Si, B, Al or Zn species crowd only each other (but for O beside a halide or oxide precursor), and that all the rest crowd each other. In DFT's layers those groups do crowd each other. The assumption stands in for a real layer's defects and for reactions on top of it, so the groups' amounts can add up to more than a real face holds. One further run has a single group. MoO and MoOH take MoO2's curve, scaled by their footprints."}, "checks_against_measurements": ["This model missed our pass mark against published processes (70% of each outcome right, and temperatures within 50 K, better than guessing their median and 75% in order). So did an earlier version, whose cases guided its changes. It ran at its own doses, on flat faces, and is fitted to no case, but wasn't built blind to any. Growth counted, self-limited or not, at any temperature that the paper tried, unless one foreign solid stayed favoured. The figures are rev-vdW-DF2's. Its new cases are too few for a pass. Of 6 processes that grew the metal, it grew it in 3, but all of those are just old cases with one more dose. In 6 that grew an oxide or a nitride, it grew no metal, but nothing else either. For 7 precursors, its temperatures of decomposition were a mean 219 K from the published ones (42% of the absolute temperature; +162 K with its sign), or 120 K (23%; +40 K) if their carbon can become graphite, against 85 K for guessing their median. Many of the published ones are only upper bounds, and one is disputed. On the old cases, which are no test of the changes, it grew the metal in 19 of the 24 that did (RPBE in 4, and rev-vdW-DF2 in 2 if every adsorbate crowds every other), and wrongly in 3 of the 11 that didn't. It was off by 78 K (16%; +58 K) in 18 lowest reported temperatures of growth, against 47 K for guessing, and by 267 K (50%; +255 K) in 8 of decomposition, or 126 K (24%; +37 K) with graphite, against 86 K. Temperatures outside 50 to 650 °C count as those ends, and without graphite 9 of the 15 precursors didn't decompose below 650 °C. Most of the processes that grew the metal burn the ligands of Ru, Rh or Ir, and none confirms the model's growth from a chloride, or of a silicide or an aluminide.", "The model also missed our pass mark on published processes for Co, Cu, Ni, Pt, W and four nitrides, with no silicide or aluminide among them. They were listed beforehand, but the model was then changed after runs on closely related cycles, and a few weren't calculated. In rev-vdW-DF2 it grew the metal in 13 of 15 that did (7 if every adsorbate crowds every other, and 4 in RPBE), though two of those were only a Cu precursor's own decomposition. The count stayed at 13 until more of nitrogen's steps were added, which made it 14, but that came after these results had been seen, so the gain is no test. It grew the metal in just 2 of 12 more that had been set aside as poorer tests. It grew a conducting nitride in 2 of 10 that did, and only from 450 °C. Of 28 that gave an oxide, another nitride or nothing, it wrongly grew the conductor in 11 (4 with that crowding), and nothing in 14. With O₂ or O₃ as the only co-reactant, all 12 processes of Co, Cu, Ni and W really gave oxides, but it gave the metal in 7. It was off by a mean 122 K (23% of the absolute temperature; +89 K with its sign) in 11 lowest reported temperatures of growth, most of all on the nitrides, against 79 K for guessing their median. In 11 temperatures of decomposition, many only bounds and none on Cu or Ni, it was off by 264 K (51%; +264 K), or 135 K (26%; +84 K) with graphite, against 66 K. Those figures count as 650 °C the 2 that didn't grow below that, and the 7 that didn't decompose (1 with graphite).", "Against the tabulated enthalpies of 26 whole reactions of 12 precursors (halides, carbonyls and RuO₄), for each molecule of precursor, the mean absolute error was 1.57 eV (47% of the mean size) in rev-vdW-DF2, 1.59 (47%) in r²SCAN+rVV10, 1.94 (57%) in optB88-vdW and 1.76 (52%) in RPBE. Every one was too far uphill in every method, so the methods' spread doesn't show this error. VASP repeated three of them in all but RPBE, and was a further 0.05 to 0.36 eV uphill (2% to 13% of the error). In rev-vdW-DF2, 93 differences between them of over 0.3 eV (5.1 on average) were 15% off, and 95% had the right sign. So rev-vdW-DF2 missed our pass mark (0.5 eV and 15%). For 3 that burn two precursors' ligands, the mean absolute error was 5.53 eV (8.9% of the mean size) in rev-vdW-DF2, 4.46 (7.1%) in r²SCAN+rVV10, 5.67 (9.1%) in optB88-vdW and 4.88 (7.8%) in RPBE. So rev-vdW-DF2 missed our pass mark (the same).", "Against 15 barriers of small molecules on Ru, Rh, Ir and NiAl, derived from measurements (three are those of functionals that match molecular beams, one of them RPBE), the mean absolute error was 0.41 eV (46% of the mean size) in rev-vdW-DF2, 0.50 (55%) in r²SCAN+rVV10, 0.35 (39%) in optB88-vdW and 0.16 (18%) in RPBE. On average rev-vdW-DF2 put the 7 from the gas 0.56 eV (77%) too low, the 5 splittings on the surface 0.29 eV (31%) too low and the 3 recombinations 0.28 eV (22%) too high. In rev-vdW-DF2, 29 differences between them of over 0.2 eV (0.87 on average) were 58% off, and 86% had the right sign. So rev-vdW-DF2 missed our pass mark (0.2 eV and 25%, with differences under 50% off and 85% right in sign). RPBE met it. Trends between faces are barely tested. No measured case had a halogen, a precursor or a large ligand, or was on Mo or a silicide.", "Against 9 binding energies of H, O and small molecules on Ru, Rh and Ir, derived from measurements, the mean absolute error was 0.33 eV (29% of the mean size) in rev-vdW-DF2, 0.49 (43%) in r²SCAN+rVV10, 0.33 (29%) in optB88-vdW and 0.29 (25%) in RPBE. In rev-vdW-DF2, all of them were too strong. RPBE's error is mostly that of NH₃ and two alkanes, which it binds too weakly or not at all. In rev-vdW-DF2, 7 differences between them of over 0.2 eV (0.61 on average) were 25% off, and 100% had the right sign. So rev-vdW-DF2 missed our pass mark (0.2 eV and 25%, with differences under 50% off and 85% right in sign). Trends between faces are barely tested. No measured case had a halogen, a precursor or a large ligand, or was on Mo or a compound."], "this_network": {"fragments": 26, "steps": {"with a saddle": 29, "with no saddle on their lowest proposed path": 3, "with an estimated top": 1, "dropped, since a fragment of theirs falls apart by itself": 7}, "layers": 6}, "how_steps_are_given": "Each functional's list is the reaction energy and the barrier (electronic, in eV), and log10 of the rate constant per second at 200, 300 and 400 °C. All are for the bare face, and count from reactants that lie apart, so crowding changes them. A rate is the constant times each reactant's coverage, and a landing's is for one site at its dose's pressure. The bonds and the prefactor are rev-vdW-DF2's, and the prefactor goes with the electronic barrier at 300 °C. The lists of fastest steps rank only scissions, chosen transfers and desorption, and not additions or most other reverse steps, which may be faster.", "cycle": {"simulation": "rev-vdW-DF2's at 400 °C", "outcome": "no growth of Mo, with solid MoO2 favoured; the precursor by itself deposits more if its residues can form MoO2", "route": "A closed route for one unit of film, which doesn't run at any useful rate. It's pieced together from the commonest steps in any of that simulation's cycles, with a preference for taking up a co-reactant and for ordinary by-products.", "net": {"reaction": "MoO2I2(g) + H2O(g) → Mo(s) + 3/2 O2(g) + 2 HI(g)", "electronic energy, and free energy at 200, 300 and 400 °C with each gas at 1 bar, in eV": {"rev-vdW-DF2": [7.85, 6.7, 6.52, 6.33], "r²SCAN+rVV10": [7.86, 6.71, 6.53, 6.34], "optB88-vdW": [8.07, 6.92, 6.73, 6.54], "RPBE": [7.91, 6.76, 6.57, 6.39]}, "agreement": "The functionals agree on the sign at 300 °C, where they differ by up to 0.21 eV, or 3% of its mean size.", "by_other_methods": {"about": "Enthalpy at 298 K, partly from measurement. The gases and the solid's free atoms are in each method, in Gaussians, with rev-vdW-DF2's vibrations. The atoms condense by their elements' measured enthalpies of sublimation (CRC Handbook, 2000), and a compound forms from its elements in rev-vdW-DF2. It has no spin–orbit coupling, whose lowering of a heavy atom would put deposition further downhill. No rate or simulation uses it. Against the tabulated enthalpies of 12 reductions of gaseous halides and oxides by H₂, the mean absolute error was 0.46 eV (20% of the mean size) in ωB97M-V, 0.55 (23%) in ωB97M(2) and 0.35 (15%) in CCSD(T). So ωB97M-V missed our pass mark (0.5 eV and 15%). On the 26 reactions by which the slabs' methods were checked, the mean absolute error was 0.72 eV (21% of the mean size) in ωB97M-V, 0.85 (25%) in ωB97M(2) and 0.32 (9.4%) in CCSD(T). On the 3 that burn ligands, the mean absolute error was 1.68 eV (2.7% of the mean size) in ωB97M-V, 1.68 (2.7%) in ωB97M(2) and 0.32 (2.1%) in CCSD(T) (on the 1 that gave a value). No scored case had Rh or Ir.", "enthalpy_at_25_°C_eV": {"CCSD(T)": 7.03, "ωB97M-V": 6.19, "ωB97M(2)": 7.37}}}, "doses": [{"dose": "MoO2I2", "sum": "MoO2I2(g) + 2 H* → MoO2* + 2 HI(g)", "steps": [{"step": "MoO2I2(g) → MoO2I2*", "rev-vdW-DF2": [-7.29, 0.0, 3.6, 3.6, 3.5], "r²SCAN+rVV10": [-8.03, 0.0, 3.6, 3.6, 3.5], "optB88-vdW": [-7.18, 0.0, 3.6, 3.6, 3.5], "RPBE": [-5.27, 0.0, 3.6, 3.6, 3.5]}, {"step": "MoO2I2* → MoO2* + 2 I*, with no saddle by assumption", "note": "Many starts of MoO2I2* fell apart as they relaxed on the learned potential PET-MAD, so the simulation lets it split and rejoin with no saddle, beside any path that has one. DFT didn't test that.", "reaction_energy_eV": {"rev-vdW-DF2": -0.57, "r²SCAN+rVV10": -0.66, "optB88-vdW": -0.58, "RPBE": -0.61}}, {"step": "OH* + I* → HI* + O*", "times": "2", "rev-vdW-DF2": [1.81, 2.13, -8.5, -4.8, -2.2], "r²SCAN+rVV10": [2.03, 2.45, -11.8, -7.6, -4.5], "optB88-vdW": [1.88, 2.11, -8.3, -4.6, -2.0], "RPBE": [2.05, 2.09, -8.0, -4.4, -1.8], "bonds_at_the_saddle": "I–H 1.73 Å, H–O 3.38 Å", "log10_prefactor": 13.9}, {"step": "HI* → HI(g)", "times": "2", "rev-vdW-DF2": [0.8, 0.8, 6.8, 8.2, 9.1], "r²SCAN+rVV10": [0.92, 0.92, 5.5, 7.1, 8.2], "optB88-vdW": [0.76, 0.76, 7.2, 8.5, 9.4], "RPBE": [0.19, 0.19, 13.0, 13.1, 13.1], "log10_prefactor": 15.2}, {"step": "H* + O* → OH*", "times": "2", "rev-vdW-DF2": [0.62, 1.49, -1.9, 0.8, 2.7], "r²SCAN+rVV10": [0.64, 1.62, -3.3, -0.3, 1.7], "optB88-vdW": [0.6, 1.54, -2.4, 0.4, 2.3], "RPBE": [0.4, 1.41, -1.1, 1.5, 3.3], "bonds_at_the_saddle": "O–H 1.35 Å", "log10_prefactor": 13.9}]}, {"dose": "H2O", "sum": "MoO2* + H2O(g) → Mo(s) + 3/2 O2(g) + 2 H*", "steps": [{"step": "MoO2* → MoO* + O*", "rev-vdW-DF2": [0.47, 1.13, 1.3, 3.4, 4.8], "r²SCAN+rVV10": [0.54, 1.25, 0.0, 2.3, 3.9], "optB88-vdW": [0.49, 1.12, 1.4, 3.5, 4.9], "RPBE": [0.42, 0.93, 3.4, 5.1, 6.3], "bonds_at_the_saddle": "Mo–O 2.90 Å", "log10_prefactor": 13.3}, {"step": "H2O(g) → H2O*", "rev-vdW-DF2": [-0.77, 0.0, 5.3, 5.2, 5.2], "r²SCAN+rVV10": [-0.89, 0.0, 5.3, 5.2, 5.2], "optB88-vdW": [-0.77, 0.0, 5.3, 5.2, 5.2], "RPBE": [-0.41, 0.0, 5.3, 5.2, 5.2]}, {"step": "MoO* → Mo(s) + O*, as at a kink, with no saddle by assumption", "reaction_energy_eV": {"rev-vdW-DF2": -0.01, "r²SCAN+rVV10": -0.02, "optB88-vdW": 0.01, "RPBE": 0.3}}, {"step": "H2O* + O* → 2 OH*", "rev-vdW-DF2": [-0.44, 0.0, 13.0, 13.1, 13.1], "r²SCAN+rVV10": [-0.56, 0.0, 13.0, 13.1, 13.1], "optB88-vdW": [-0.51, 0.0, 13.0, 13.1, 13.1], "RPBE": [-0.54, 0.0, 13.0, 13.1, 13.1], "bonds_at_the_saddle": "O–H 1.13 Å, H–O 1.32 Å", "log10_prefactor": 13.1}, {"step": "OH* → H* + O*", "times": "2", "rev-vdW-DF2": [-0.62, 0.87, 5.6, 7.0, 7.9], "r²SCAN+rVV10": [-0.64, 0.98, 4.5, 6.0, 7.1], "optB88-vdW": [-0.6, 0.94, 4.9, 6.4, 7.4], "RPBE": [-0.4, 1.01, 4.2, 5.7, 6.9], "bonds_at_the_saddle": "O–H 1.35 Å", "log10_prefactor": 14.6}, {"step": "2 O* → O2(g)", "times": "3/2", "note": "No minimum was found for O2*, whose pieces stand for it.", "rev-vdW-DF2": [7.51, 7.51, -62.7, -48.8, -39.1], "r²SCAN+rVV10": [7.72, 7.72, -64.9, -50.7, -40.7], "optB88-vdW": [7.55, 7.55, -63.1, -49.2, -39.4], "RPBE": [6.36, 6.36, -50.4, -38.7, -30.5], "log10_prefactor": 17.2}]}]}, "competing_reactions": {"fastest_steps_of_each_reactant_and_ligand": {"MoO2I2*": [{"step": "MoO2I2* → MoO2* + 2 I*, with no saddle by assumption", "values": "as above"}, {"step": "MoO2I2* → MoO2I* + I*", "rev-vdW-DF2": [-0.15, 0.49, 7.0, 7.9, 8.6], "r²SCAN+rVV10": [-0.19, 0.58, 6.1, 7.1, 7.9], "optB88-vdW": [-0.16, 0.53, 6.6, 7.6, 8.3], "RPBE": [-0.24, 0.5, 6.9, 7.8, 8.5], "bonds_at_the_saddle": "Mo–I 4.34 Å", "log10_prefactor": 12.2}, {"step": "MoO2I2* → MoOI2* + O*", "rev-vdW-DF2": [0.14, 0.62, 6.5, 7.7, 8.5], "r²SCAN+rVV10": [0.14, 0.7, 5.6, 6.9, 7.9], "optB88-vdW": [0.2, 0.64, 6.3, 7.5, 8.3], "RPBE": [0.33, 0.5, 7.8, 8.7, 9.4], "bonds_at_the_saddle": "Mo–O 2.89 Å", "log10_prefactor": 13.1}, {"step": "MoO2I2* → MoO2I2(g)", "rev-vdW-DF2": [7.29, 7.29, -58.4, -45.0, -35.6], "r²SCAN+rVV10": [8.03, 8.03, -66.3, -51.6, -41.2], "optB88-vdW": [7.18, 7.18, -57.2, -44.1, -34.8], "RPBE": [5.27, 5.27, -36.9, -27.3, -20.5], "log10_prefactor": 19.1}], "H2O*": [{"step": "H2O* + O* → 2 OH*", "values": "as above"}, {"step": "H2O* → OH* + H*", "rev-vdW-DF2": [-1.06, 0.47, 9.2, 9.8, 10.2], "r²SCAN+rVV10": [-1.2, 0.54, 8.5, 9.2, 9.7], "optB88-vdW": [-1.12, 0.47, 9.2, 9.8, 10.2], "RPBE": [-0.94, 0.56, 8.2, 8.9, 9.5], "bonds_at_the_saddle": "O–H 1.32 Å", "log10_prefactor": 13.9}, {"step": "H2O* → H2O(g)", "rev-vdW-DF2": [0.77, 0.77, 7.4, 8.6, 9.5], "r²SCAN+rVV10": [0.89, 0.89, 6.1, 7.6, 8.6], "optB88-vdW": [0.77, 0.77, 7.4, 8.7, 9.5], "RPBE": [0.41, 0.41, 11.2, 11.8, 12.2], "log10_prefactor": 15.4}]}, "the_precursor_alone": {"about": "One dose and purge of the precursor on the clean face at 400 °C, in rev-vdW-DF2's simulation.", "gases_given_off_less_taken_up_per_nm2": {"MoO2I2(g)": -9.2, "I2(g)": 9.1, "I(g)": 0.12}, "left_on_each_nm2": {"MoO2*": 6.5, "O*": 3.6, "Mo*": 0.97, "MoO3*": 0.62}, "doubt": "For its gases to leave at 400 °C, the model's crowding has to weaken their binding: I2's by at least 3.1 eV. On a real face they may stay, or react in another way.", "one_of_its_routes": "MoO2I2(g) → MoO2* + I2(g)", "steps": [{"step": "MoO2I2(g) → MoO2I2*", "values": "as above"}, {"step": "MoO2I2* → MoO2I* + I*", "values": "as above"}, {"step": "MoO2I* → MoO2* + I*", "note": "Its lowest proposed path had no saddle. Any further barrier is the height of a pose on that path over the lowest one.", "rev-vdW-DF2": [-0.42, 0.0, 13.0, 13.1, 13.1], "r²SCAN+rVV10": [-0.47, 0.0, 13.0, 13.1, 13.1], "optB88-vdW": [-0.42, 0.0, 13.0, 13.1, 13.1], "RPBE": [-0.37, 0.0, 13.0, 13.1, 13.1], "log10_prefactor": 13.1}, {"step": "2 I* → I2(g)", "note": "No minimum was found for I2*, whose pieces stand for it.", "rev-vdW-DF2": [5.34, 5.34, -40.7, -31.0, -24.1], "r²SCAN+rVV10": [5.93, 5.93, -47.1, -36.2, -28.6], "optB88-vdW": [5.34, 5.34, -40.8, -31.0, -24.2], "RPBE": [4.43, 4.43, -31.1, -23.0, -17.4], "log10_prefactor": 15.9}]}, "by_thermodynamics": {"about": "Each reactant's most favourable overall reaction by itself or with the film, whatever its rate, among the calculated solids and this network's gases, by rev-vdW-DF2's free energy at 300 °C.", "MoO2I2": {"reaction": "Mo(s) + MoO2I2(g) → MoI2(s) + MoO2(s)", "electronic energy, and free energy at 200, 300 and 400 °C with each gas at 1 bar, in eV": {"rev-vdW-DF2": [-2.69, -1.48, -1.24, -1.01], "r²SCAN+rVV10": [-3.13, -1.92, -1.68, -1.45], "optB88-vdW": [-2.95, -1.74, -1.5, -1.27], "RPBE": [-0.73, 0.47, 0.71, 0.95]}, "agreement": "The functionals disagree on the sign at 300 °C, where they differ by up to 2.39 eV, or 186% of its mean size."}, "H2O": {"reaction": "1/2 Mo(s) + H2O(g) → 1/2 MoO2(s) + H2(g)", "electronic energy, and free energy at 200, 300 and 400 °C with each gas at 1 bar, in eV": {"rev-vdW-DF2": [-0.71, -0.67, -0.63, -0.59], "r²SCAN+rVV10": [-0.76, -0.72, -0.67, -0.63], "optB88-vdW": [-0.9, -0.86, -0.81, -0.77], "RPBE": [-0.23, -0.19, -0.15, -0.11]}, "agreement": "The functionals agree on the sign at 300 °C, where they differ by up to 0.66 eV, or 117% of its mean size."}}, "decomposition_in_the_gas": {"method": "Single points in Gaussian bases in our DFT code, on PBE0-D3(BJ) structures, for the single steps that a search with the learned potential OrbMol-v2 found likeliest. Saddles have transition-state theory's rates, and bonds that break without one a ceiling, from rejoining at every collision. The rates are for 10 Pa of the vapour in 100 Pa of N2, and are forward ones alone, so less is lost where the products rejoin. Surfaces, chains and routes of several steps aren't counted, and can be far faster. Against 5 measured rates of silanes' and aluminium alkyls' eliminations at high pressure, the rates were off by a mean factor of 18.1 in ωB97M-V, 19.8 in PBE0-D3(BJ) and 86.0 in r²SCAN-D4. As free-energy barriers, in ωB97M-V, 8 differences between them of over 0.2 eV (0.68 on average) were 29% off, and 100% had the right sign. So ωB97M-V missed our pass mark (tenfold, with differences under 50% off and 85% right in sign). No transition metal's rate was checked, nor the slowing at low pressure. These rates aren't in the simulation.", "MoO2I2": {"fastest_at_400_°C": "MoO2I2 → MoO2I + I", "log10 of a ceiling on the calculated channels' forward rate per second at 200, 300 and 400 °C": {"ωB97M-V": [-12.8, -8.4, -5.3], "PBE0-D3(BJ)": [-15.4, -10.5, -7.0], "r²SCAN-D4": [-16.6, -11.4, -7.8], "ωB97M(2)": [-16.1, -11.0, -7.5], "CCSD(T)": [-15.3, -10.3, -6.9]}}, "H2O": {"fastest_at_400_°C": "H2O → OH + H", "log10 of a ceiling on the calculated channels' forward rate per second at 200, 300 and 400 °C": {"ωB97M-V": [-45.4, -36.0, -29.4], "PBE0-D3(BJ)": [-44.1, -35.0, -28.5], "r²SCAN-D4": [-44.1, -34.9, -28.5], "ωB97M(2)": [-45.7, -36.3, -29.6], "CCSD(T)": [-45.7, -36.3, -29.6]}}}}, "simulated_growth": {"about": "Simulated every 25 °C. Growth is the metal's atoms a nm² in the last cycle, and counts from 0.15. It's unlimited, as in chemical vapour deposition, if it's over 30 or if a dose of the precursor by itself still deposits over a quarter as much after 200 to 1,900 s of it, on the shared steps, which lack any traps or routes that this cycle's add. That deposit may then still be changing, by tenfold or more. What one reactant deposits otherwise is named at about that share, and etching is a net loss of the metal. Such rates assume an endless supply of gas. Self-limited growth needn't be saturated, since the cycle may clear the residues that stop a reactant by itself. A window is where growth is self-limited, the metal's share of the deposit is within 9 at.% of the film's, the precursor doesn't go on depositing with its residues, and no foreign solid is named. One is named only if it's favoured at the end of every dose (in unlimited growth, of the precursor's), among the elements and the incomplete set of compounds, nearly all binary, that were calculated. The face also has to hold over one atom a nm² of each of its foreign elements, even if only in whole ligands, so a solid may be favoured within a window too. Of several, the one that gains most for each of its atoms is named, though another may be more stable. All four functionals put every checked deposition from a halide, a carbonyl or RuO4 too far uphill, by about half of its enthalpy's mean size, so a lack of growth, or etching, may be false even where they agree.", "doubt": "MoO2I or MoO3 leaves as fast as its vapour pressure in the model allows at 550 and 625 to 650 °C in rev-vdW-DF2; 550 to 650 °C in optB88-vdW; 300 to 350 °C in RPBE. That rate is an upper bound, and the pressure can be several powers of ten off, so any etching, onset or end of growth there is unsure. In rev-vdW-DF2 MoO2I2's dose is over 10,000 times its vapour pressure at 50 to 75 °C, so it would probably just condense there. The model doesn't let it, so any growth there may be false. Up to 400 °C the film is etched as MoO3 in only some functionals (325 to 400 °C in RPBE), so that may be their error. At 325 °C that gas's vapour pressure is about 1e-17 Pa in rev-vdW-DF2, 1e-21 Pa in r²SCAN+rVV10, 1e-19 Pa in optB88-vdW and 1e-6 Pa in RPBE. In rev-vdW-DF2 at 150 to 650 °C the cycles leave over 1.5 units of adsorbed oxide on each nm². Its crowding is from DFT's layers, which from 5 or 6 units a nm² are two storeys of linked oxide, so a real face may go on oxidising. Those curves are unsure among O*, and any oxyhalides keep their footprints. Near or below the simulated amounts of O*, DFT's layers rebuild the face or react, so their saturation is unsure, and a real face may go on reacting.", "rev-vdW-DF2": {"outcomes": {"50 to 225 °C": "no growth of Mo, with solid MoO2 favoured", "250 to 625 °C": "no growth of Mo, with solid MoO2 favoured; the precursor by itself deposits more if its residues can form MoO2", "650 °C": "etching, with solid MoO2 favoured; the precursor by itself deposits more if its residues can form MoO2"}, "°C": [100, 150, 200, 250, 300, 350, 400], "Mo in a cycle": [0, 0, 0, 0, 0, 0, 0], "Mo from the precursor alone": [0, 0, 0.01, 0, 0, 0, 0], "the same if its residues can form solids": [0, 0, 0.016, 0.87, 4.8, 34, 220], "at_400_°C_where_the_cycles_give_no_growth": {"left_on_each_nm2": {"O*": 8.8, "MoO2*": 6.8, "Mo*": 0.97}, "most_limiting_step": "The face is still slowly filling with O, of which the doses remove less than they bring."}}, "r²SCAN+rVV10": {"outcomes": {"50 to 275 °C": "no growth of Mo, with solid MoO2 favoured", "300 to 450 °C": "no growth of Mo, with solid MoO2 favoured; the precursor by itself deposits more if its residues can form MoO2", "475 to 650 °C": "no growth of Mo, with solid MoO2 favoured"}, "°C": [100, 150, 200, 250, 300, 350, 400], "Mo in a cycle": [0, 0, 0, 0, 0, 0, 0], "Mo from the precursor alone": [0, 0, 0, 0.017, 0, 0, 0], "the same if its residues can form solids": [0, 0, 0, 0.008, 1.2, 6.9, 41], "still_changing_in_the_last_cycle": "175 °C", "at_400_°C_where_the_cycles_give_no_growth": {"left_on_each_nm2": {"O*": 9.5, "MoO2*": 6.5, "Mo*": 0.56}, "most_limiting_step": "The face is still slowly filling with O, of which the doses remove less than they bring."}}, "optB88-vdW": {"outcomes": {"50 to 200 °C": "no growth of Mo, with solid MoO2 favoured", "225 to 600 °C": "no growth of Mo, with solid MoO2 favoured; the precursor by itself deposits more if its residues can form MoO2", "625 to 650 °C": "no growth of Mo, with solid MoO2 favoured"}, "°C": [100, 150, 200, 250, 300, 350, 400], "Mo in a cycle": [0, -0.098, 0, 0, 0, 0, 0], "Mo from the precursor alone": [0, 0, 0.015, 0, 0, 0, 0], "the same if its residues can form solids": [0, 0, 0.029, 0.65, 3.8, 29, 180], "at_400_°C_where_the_cycles_give_no_growth": {"left_on_each_nm2": {"O*": 9.6, "MoO2*": 6.4, "Mo*": 1.2}, "most_limiting_step": "The face is still slowly filling with O, of which the doses remove less than they bring."}}, "RPBE": {"outcomes": {"50 to 175 °C": "no growth of Mo", "200 to 300 °C": "no growth of Mo, with solid Mo4O11 favoured", "325 to 375 °C": "etching, with solid Mo4O11 favoured", "400 to 650 °C": "etching"}, "°C": [100, 150, 200, 250, 300, 350, 400], "Mo in a cycle": [0, 0, 0, -0.0096, -0.14, -0.9, -3.5], "Mo from the precursor alone": [0, 0, 0, 0, 0, -0.012, -0.069], "at_300_°C_where_the_cycles_give_no_growth": {"left_on_each_nm2": {"O*": 2.4, "MoO2*": 1.9, "MoO3*": 1.9, "Mo*": 1.1}}}, "rev-vdW-DF2, if every adsorbate crowds every other": {"50 to 225 °C": "no growth of Mo, with solid MoO2 favoured", "250 to 625 °C": "no growth of Mo, with solid MoO2 favoured; the precursor by itself deposits more if its residues can form MoO2", "650 °C": "etching, with solid MoO2 favoured; the precursor by itself deposits more if its residues can form MoO2"}, "rev-vdW-DF2, if a metal atom can join or leave the film with one halogen, as at a kink": {"50 to 225 °C": "no growth of Mo, with solid MoO2 favoured", "250 to 625 °C": "no growth of Mo, with solid MoO2 favoured; the precursor by itself deposits more if its residues can form MoO2", "650 °C": "etching, with solid MoO2 favoured; the precursor by itself deposits more if its residues can form MoO2"}}, "one_simulated_cycle": {"about": "Cycle 100 of rev-vdW-DF2's simulation at 400 °C, on each nm². Only the largest amounts are given.", "doses": [{"dose": "MoO2I2", "gases_given_off_less_taken_up": {}, "left_after_its_purge": {"O*": 8.8, "MoO2*": 6.8, "Mo*": 0.97}}, {"dose": "H2O", "gases_given_off_less_taken_up": {}, "left_after_its_purge": {"O*": 8.8, "MoO2*": 6.8, "Mo*": 0.97}}]}, "simulated_window_up_to_400_°C": {"rev-vdW-DF2": "none", "r²SCAN+rVV10": "none", "optB88-vdW": "none", "RPBE": "none", "agreement": "No functional has one.", "rev-vdW-DF2, if every adsorbate crowds every other": "none", "rev-vdW-DF2, if a metal atom can join or leave the film with one halogen, as at a kink": "none"}}